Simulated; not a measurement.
{"formula": "K6Na14MgTl18", "space_group": "Pm-3", "property": "effective masses", "method": {"name": "r²SCAN without spin–orbit coupling or phonons, as the bare bands' conductivity masses, averaged over each edge's carriers at 300 K", "program": "The DFT code and BoltzTraP2 26.3.1", "known_error": "In our tests on two lead chalcogenides, of whose gaps spin–orbit coupling takes much, masses without it were about four times the measured ones or more."}, "notes": ["The distance to the next band is the least at one k-point, among the states within 0.1 eV of the edge.", "Coordinates of k are in the reciprocal axes of the conventional cell.", "The remaining notes are on the crystal's structure and ground state.", "With spin–orbit coupling a gap in r²SCAN is usually too narrow, so it needn't be nearer the real one than the gap without."], "caution": "Some of these results are doubtful; see the notes after them.", "structure": {"cell": {"a": 10.607}, "sites": [["K", "6f", 0.1878, 0, 0.5], ["Na", "6g", 0.3316, 0.5, 0], ["Na", "8i", 0.2812, 0.2812, 0.2812], ["Mg", "1a", 0, 0, 0], ["Tl", "6h", 0.2796, 0.5, 0.5], ["Tl", "12j", 0, 0.1547, 0.2535]], "relaxed_in": "r²SCAN", "starting_structure": "a calculated one from the Materials Project"}, "values": {"electron_mass_mₑ": 0.39, "electron_density_of_states_mass_mₑ": 1.0, "effective_density_of_conduction_states_at_300_K_per_cm3": 2.6e+19, "conduction_bottom_at": "X", "distance_to_the_next_conduction_band_eV": 0.0, "hole_mass_mₑ": 0.56, "hole_density_of_states_mass_mₑ": 1.6, "effective_density_of_valence_states_at_300_K_per_cm3": 5e+19, "valence_top_at": "near k = (0.09, 0, 0)", "distance_to_the_next_valence_band_eV": 0.0}, "ground_state": {"method": "r²SCAN", "program": "dft", "energy_above_hull_meV_per_atom": 0, "magnetic_order": "none"}, "notes_on_the_results": {"notes": ["Spin–orbit coupling, which is left out, takes much of HSE06's gap, so the real masses may be far from these, and even several times lighter.", "With spin–orbit coupling HSE06 leaves little or no gap, so the real crystal may be a semimetal without these band edges.", "The remaining notes are on the crystal's structure and ground state.", "In r²SCAN, a gap as narrow as this crystal's is often half the real one, or less.", "Spin–orbit coupling takes the ground state's density of states at the Fermi level from 0.00 to 0.03 per eV per atom."]}, "run_times": {"this_property": ["r²SCAN single point with band energies, 7 runs (39 atoms, 3×3×3 k-mesh): from 26 s (bands at 8 k-points) to 5.3 min (bands at 320 k-points) on 16 vCPUs (Intel Xeon), summing to 19 min.", "BoltzTraP2, band interpolation and Boltzmann transport (39 atoms, 11 bands, 450 irreducible k-points): 5 s on 4 vCPUs (Intel Xeon).", "Together these used 5.0 vCPU-hours."]}}